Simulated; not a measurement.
{"formula": "YZr3N4", "space_group": "Cmmm", "property": "plasma frequency and Fermi velocity", "method": {"name": "r²SCAN", "program": "The DFT code and BoltzTraP2 26.3.1", "known_error": "In our tests on 28 metals, its plasma frequencies missed the measured ones by 13% in the median and were mostly too high, most of all in the magnets Fe and FeSn, at 1.7 and 2.6 times the measured."}, "notes": ["BoltzTraP2 interpolated the bands from 6465 irreducible k-points. The sums over the Fermi surface are at 300 K, without spin–orbit coupling. The plasma frequency is Drude's, unscreened. All electrons are taken to have one mean free path λ, which isn't calculated. Correlations that make electrons heavier are left out."], "values": {"plasma_frequency_eV": 6.69, "rms_fermi_velocity_1e5_m_per_s": 8.69, "resistivity_times_mean_free_path_1e-16_ohm_m2": 9.98, "lowest_plasma_frequency_eV": 6.6, "highest_plasma_frequency_eV": 6.82, "resistivity_times_mean_free_path_along_best_axis_1e-16_ohm_m2": 9.63, "resistivity_times_mean_free_path_along_worst_axis_1e-16_ohm_m2": 10.3}, "structure": {"cell": {"a": 6.589, "b": 9.304, "c": 3.284}, "sites": [["Y", "2a", 0, 0, 0], ["Zr", "2b", 0.5, 0, 0], ["Zr", "4f", 0.25, 0.25, 0.5], ["N", "4h", 0.2618, 0, 0.5], ["N", "4i", 0, 0.2554, 0]], "relaxed_in": "r²SCAN", "starting_structure": "a calculated one from the Alexandria database"}, "ground_state": {"method": "r²SCAN", "program": "dft", "energy_above_hull_meV_per_atom": 22, "magnetic_order": "none"}, "notes_on_the_results": {"notes": ["The plasma frequency is 6.82 eV along a, 6.63 along b and 6.60 along c, with a root mean square of 6.69.", "The resistivity times λ is 9.63 × 10⁻¹⁶ Ω m² along a, 10.1 along b and 10.3 along c, with a harmonic mean of 9.98."]}, "run_times": {"this_property": ["r²SCAN single point with band energies (8 atoms, 432 k-points, bands at 128 k-points): 11 s on 4 vCPUs (AMD EPYC).", "r²SCAN single point with band energies, 11 runs (8 atoms, 432 k-points): from 5 s (bands at 320 k-points) to 21 s (bands at 2,155 k-points) on 16 vCPUs (AMD EPYC), summing to 2.0 min.", "BoltzTraP2, band interpolation and Boltzmann transport, 4 runs (8 atoms, 4 bands): from 10 s (128 irreducible k-points) to 37 s (2,321 irreducible k-points) on 4 vCPUs (Intel Xeon), summing to 74 s.", "BoltzTraP2, band interpolation and Boltzmann transport (8 atoms, 4 bands, 6,465 irreducible k-points): 2.3 min on 32 vCPUs (Intel Xeon).", "Together these used 1.9 vCPU-hours."]}}